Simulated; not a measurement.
{"formula": "Cs2CO3", "space_group": "Pnma", "property": "effective masses", "method": {"name": "r²SCAN without spin–orbit coupling or phonons, as the bare bands' conductivity masses, averaged over each edge's carriers at 300 K", "program": "The DFT code and BoltzTraP2 26.3.1", "known_error": "We have no test on bands as narrow as its holes', whose masses depend strongly on the functional, and whose real carriers often hop as small polarons, while in our tests the electrons' masses of 12 semiconductors were 8% off HSE06's."}, "notes": ["A carrier's mass is the harmonic mean over directions.", "The distance to the next band is the least at one k-point, among the states within 0.1 eV of the edge.", "A density-of-states mass gives the effective density of states at 300 K, and can lie under the conductivity mass where a band isn't parabolic.", "Values are capped at 50 mₑ. A heavier mass is only rough, and the interpolation's noise can make it far too light.", "The remaining notes are on the crystal's structure and ground state.", "The gap in r²SCAN is typically 20 to 30% too narrow, by our tests."], "structure": {"cell": {"a": 8.045, "b": 6.225, "c": 10.48}, "sites": [["Cs", "4c", 0.0167, 0.25, 0.2172], ["Cs", "4c", 0.1707, 0.25, 0.5846], ["C", "4c", 0.269, 0.25, 0.9182], ["O", "4c", 0.3109, 0.25, 0.0377], ["O", "8d", 0.2496, 0.5698, 0.3586]], "relaxed_in": "r²SCAN", "starting_structure": "a calculated one from the Materials Cloud three-dimensional crystals database, as copied in the data set Massive Atomic Diversity"}, "values": {"electron_mass_mₑ": 0.59, "electron_masses_by_direction_mₑ": {"along a": 0.5, "along b": 0.63, "along c": 0.66}, "electron_density_of_states_mass_mₑ": 0.58, "effective_density_of_conduction_states_at_300_K_per_cm3": 1.1e+19, "conduction_bottom_at": "Γ", "distance_to_the_next_conduction_band_eV": 0.69, "hole_mass_mₑ": 14, "hole_masses_by_direction_mₑ": {"along b": 7.3, "along c": 16, "along a": "over 50"}, "hole_density_of_states_mass_mₑ": 12, "effective_density_of_valence_states_at_300_K_per_cm3": 1.1e+21, "valence_top_at": "Γ", "distance_to_the_next_valence_band_eV": 0.0}, "ground_state": {"method": "r²SCAN", "program": "dft", "energy_above_hull_meV_per_atom": 0, "magnetic_order": "none"}, "notes_on_the_results": {"notes": ["Holes, whose edge lies at Γ: 7.32 mₑ along b, 16.4 along c and 52 along a, with a harmonic mean of 13.8. Their density-of-states mass, with all bands and valleys, is 12.2 mₑ. At the edge's own wavevector, the next band lies 0.04 eV lower. Among the states within 0.1 eV of the edge, that vertical distance falls to zero."]}, "run_times": {"this_property": ["r²SCAN single point with band energies, 5 runs (24 atoms, 24 k-points): from 10 s (bands at 26 k-points) to 38 s (bands at 320 k-points) on 16 vCPUs (AMD EPYC), summing to 2.1 min.", "r²SCAN single point with band energies (24 atoms, 24 k-points, bands at 4 k-points): 17 s on 4 vCPUs (AMD EPYC).", "BoltzTraP2, band interpolation and Boltzmann transport (24 atoms, 6 bands, 235 irreducible k-points): 6 s on 4 vCPUs (AMD EPYC).", "Together these used 36 vCPU-minutes."]}}